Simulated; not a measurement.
{"reaction": "LaCl2(NEt2) → LaCl2 + NEt2", "what": "Loss of NEt2 from dichloro(diethylamido)lanthanum as a radical, in the gas", "ligands": {"NEt2": "diethylamido"}, "about": "Each species is calculated as one uncharged molecule in vacuum, in its lowest form found, whatever its form in a real solid, liquid or vapour. Molecules are chosen to fill series, and some have never been made.", "series": ["Loss of NEt2 from MCl2(NEt2) as a radical, in the gas", "Loss of X from LaCl2X as a radical, in the gas", "Loss of NEt2 from La(NEt2)Z2 as a radical, in the gas"], "method": {"program": "The DFT code, in Gaussian basis sets, with all electrons and scalar relativity (X2C).", "structures": "Shapes, conformers and spins were searched with the learned potential OrbMol-v2. The lowest few of each spin were then relaxed in PBE0-D3(BJ), which also gave the harmonic vibrations. That used x2c-TZVPPall on C and H, and the energies' basis on other atoms.", "energies": "Single points on those structures, each with a search for lower electronic states, in x2c-TZVPPall (quadruple zeta from K on) with added diffuse functions, and with no counterpoise correction. Open shells are unrestricted, and so is a singlet where that lowers it. Each species has the spin that is lowest in ωB97M-V, which is the main method. ωB97M(2) is a double hybrid. Its second-order term can fail badly for a partly filled d shell, above all in the first row.", "CCSD(T)": "On restricted Hartree–Fock orbitals, in x2c-TZVPPall, plus MP2's change on going to x2c-QZVPPall with added diffuse functions. Hf to Hg instead have cc-pwCVTZ-PP and cc-pwCVQZ-PP, with core potentials. The valence is correlated, with any shells just under it, and the rest is frozen. It isn't extrapolated to a complete basis.", "thermal_terms": "An ideal gas at 1 bar, of rigid rotors with PBE0-D3(BJ)'s unscaled harmonic vibrations. The entropy of modes under about 100 cm⁻¹ is damped by Grimme's formula. Only one conformer counts, so entropies and free energies of floppy molecules are rough. All the methods share these terms, and the spin–orbit shift.", "charges_and_bond_orders": "Intrinsic charges and spin populations come from the DFT code's own form of intrinsic atomic orbitals, and bond orders are Wiberg–Mayer indices in similar orbitals.", "spin_orbit_coupling": "Its shift is that of self-consistent two-component PBE0, in a triple-zeta basis with spin–orbit core potentials on heavy atoms. A light degenerate radical has its first-order lowering instead, and a free F, Cl or Br atom has its hydride's shift plus that lowering (an atom's from the DFT code's built-in PBE atom)."}, "check_against_measurements": "This reaction counts as unchecked, as the check had too few cases like it. On 30 measured transition metals' bond enthalpies (nearly all to F, Cl or methyl, and none of them to Zr or Hf), ωB97M-V is off by a mean of 18 kJ/mol (4.8%), and passes the marks that were set beforehand.", "check_of_the_search": "Of 139 random reactions that were searched again, with 2.5 times the effort and other random starts, 0 of 263 species and 2 of 32 saddles came out over 4 kJ/mol lower. The largest fall in a barrier was 41 kJ/mol (13%). The reaction enthalpies moved by a mean of 0.1 kJ/mol (0.04%). That leaves out 1 whose repeat hadn't ended.", "products_less_reactants": {"enthalpy_at_298_K_kJ_per_mol": {"ωB97M-V": 372.1, "PBE0-D3(BJ)": 354.8, "r²SCAN-D4": 344.6, "ωB97M(2)": 367.9, "CCSD(T)": 368.6}, "agreement": "The 5 values agree on its sign. They span 28 kJ/mol, or 7% of ωB97M-V's.", "its_parts_kJ_per_mol": {"ωB97M-V electronic energy": 381.6, "spin–orbit shift": 0.0, "PBE0-D3(BJ) zero-point energy": -8.8, "heating to 298 K": -0.6}, "PBE0-D3(BJ)_entropy_at_298_K_J_per_mol_K": 169, "ωB97M-V_Gibbs_energy_at_1_bar_kJ_per_mol": {"298 K": 322, "500 K": 285, "700 K": 249}, "D3(BJ)_dispersion's_part_of_PBE0's_value_kJ_per_mol": 15.8}, "the_broken_bond_in_PBE0-D3(BJ)": {"ligand": "NEt2", "distances_Å": {"La–N": 2.201}, "bond_order": 1.11, "relaxed_force_constant_N_per_m": 223, "ligand's_intrinsic_charge_e": -0.23, "ligand's_Bader_charge_e": -0.56, "electronic_energy_to_part_the_unrelaxed_fragments_kJ_per_mol": 379, "their_relaxation_afterwards_kJ_per_mol": {"the rest": -6, "the ligand": -10}}, "ceilings_on_the_rate": {"method": "A rough ceiling, as no path was searched: the equilibrium constant, times the rate at which the two products would rejoin if every collision of hard spheres 5 Å across did so, and at most kT/h. A barrier to rejoining, a change of spin or the need to line up makes the real rate lower, perhaps by powers of ten. It's the forward rate alone, in the high-pressure limit, so a small molecule at a reactor's pressure can be far slower, and a surface far faster. The rates aren't checked against measurements, and an error of 10 kJ/mol changes one 8-fold at 300 °C. The methods share their entropies, whose error can be tenfold too, and isn't in the spread.", "200 °C": {"log10_of_the_rate_per_s": {"ωB97M-V": -22.3, "PBE0-D3(BJ)": -20.4, "r²SCAN-D4": -19.3, "ωB97M(2)": -21.8, "CCSD(T)": -21.9}, "spread_across_methods_in_powers_of_ten": 3.0, "in_ωB97M-V": {"set_by": "the products' parting", "ΔH_kJ_per_mol": 370, "log10_of_the_prefactor_of_exp(−ΔH/RT)_per_s": 18.5}}, "300 °C": {"log10_of_the_rate_per_s": {"ωB97M-V": -15.1, "PBE0-D3(BJ)": -13.5, "r²SCAN-D4": -12.6, "ωB97M(2)": -14.7, "CCSD(T)": -14.8}, "spread_across_methods_in_powers_of_ten": 2.5, "in_ωB97M-V": {"set_by": "the products' parting", "ΔH_kJ_per_mol": 369, "log10_of_the_prefactor_of_exp(−ΔH/RT)_per_s": 18.5}}, "400 °C": {"log10_of_the_rate_per_s": {"ωB97M-V": -10.1, "PBE0-D3(BJ)": -8.7, "r²SCAN-D4": -7.9, "ωB97M(2)": -9.7, "CCSD(T)": -9.8}, "spread_across_methods_in_powers_of_ten": 2.1, "in_ωB97M-V": {"set_by": "the products' parting", "ΔH_kJ_per_mol": 368, "log10_of_the_prefactor_of_exp(−ΔH/RT)_per_s": 18.5}}}, "species": [{"species": "LaCl2(NEt2)", "name": "dichloro(diethylamido)lanthanum", "formula": "C4H10Cl2LaN", "spin": "singlet", "starts_relaxed": {"by the learned potential": 32, "by DFT, until clearly higher": 3}, "in_PBE0-D3(BJ)": {"bonds_to_the_centre": [{"ligand": "Cl", "count": 2, "distances_Å": {"La–Cl": 2.62}, "bond_order": 0.92, "relaxed_force_constant_N_per_m": 143, "ligand's_intrinsic_charge_e": -0.45}, {"ligand": "NEt2", "count": 1, "distances_Å": {"La–N": 2.201}, "bond_order": 1.11, "relaxed_force_constant_N_per_m": 223, "ligand's_intrinsic_charge_e": -0.23}], "angles_degrees": {"Cl–La–Cl": [124], "Cl–La–N": [115, 119]}, "centre's_charge_e": {"intrinsic": 1.14, "Bader": 2.05}, "dipole_moment_D": 4.48, "highest_filled_level_eV": -6.64, "orbital_gap_eV": 4.74, "zero_point_energy_kJ_per_mol": 365.6, "entropy_at_298_K_J_per_mol_K": 485, "strongest_harmonic_infrared_bands_[cm⁻¹,km/mol]": [[306, 136], [1231, 76], [2967, 86], [2984, 65], [3129, 78]], "atoms_Å": "La 0.000 0.000 0.000; Cl -0.832 -2.329 -0.866; Cl -0.987 1.218 2.106; C 3.516 1.893 0.912; C 2.294 1.993 0.010; N 1.942 0.774 -0.691; C 2.897 0.359 -1.690; C 2.383 -0.820 -2.493; H 3.681 2.833 1.440; H 4.417 1.670 0.339; H 3.383 1.104 1.656; H 2.439 2.815 -0.708; H 1.438 2.301 0.636; H 3.114 1.198 -2.369; H 3.857 0.086 -1.232; H 1.458 -0.572 -3.021; H 3.113 -1.128 -3.242; H 2.183 -1.687 -1.857"}}, {"species": "LaCl2", "name": "lanthanum dichloride", "formula": "Cl2La", "spin": "doublet", "⟨S²⟩_in_ωB97M-V": 0.751, "starts_relaxed": {"by the learned potential": 8, "by DFT, until clearly higher": 3}, "in_PBE0-D3(BJ)": {"bonds_to_the_centre": [{"ligand": "Cl", "count": 2, "distances_Å": {"La–Cl": 2.543}, "bond_order": 1.11, "relaxed_force_constant_N_per_m": 169, "ligand's_intrinsic_charge_e": -0.36}], "angles_degrees": {"Cl–La–Cl": [116]}, "centre's_charge_e": {"intrinsic": 0.72, "Bader": 1.41}, "centre's_intrinsic_spin_population": 1.02, "dipole_moment_D": 4.86, "highest_filled_level_eV": -4.35, "orbital_gap_eV": 2.19, "zero_point_energy_kJ_per_mol": 4.2, "entropy_at_298_K_J_per_mol_K": 317, "strongest_harmonic_infrared_bands_[cm⁻¹,km/mol]": [[323, 160]], "atoms_Å": "La 0.000 0.000 0.000; Cl -2.368 -0.686 0.623; Cl 1.252 -1.591 -1.539"}}, {"species": "NEt2", "name": "diethylaminyl radical", "formula": "C4H10N", "smiles": "CC[N]CC", "spin": "doublet", "⟨S²⟩_in_ωB97M-V": 0.754}], "run_times": ["search over shapes, conformers and spins, with the learned potential OrbMol-v2, 3 runs (3 to 18 atoms): 11 to 124 s each on 4 vCPUs (AMD EPYC).", "PBE0-D3(BJ) relaxations and vibrations, in the DFT code (18 atoms): 630 s on 8 vCPUs (AMD EPYC).", "single points in four functionals, with PBE0's charges and bond orders, in the DFT code (18 atoms): 243 s on 8 vCPUs (AMD EPYC).", "PBE0-D3(BJ) relaxations and vibrations, in the DFT code, 2 runs (3 to 15 atoms): 48 to 355 s each on 4 vCPUs (AMD EPYC).", "single points in four functionals, with PBE0's charges and bond orders, in the DFT code, 2 runs (3 to 15 atoms): 64 to 116 s each on 4 vCPUs (AMD EPYC).", "PBE0 single points without and with spin–orbit coupling, in the DFT code (18 atoms): 20 s on 8 vCPUs (AMD EPYC).", "CCSD(T) in a triple-zeta basis, and MP2 in a quadruple-zeta one, in the DFT code (18 atoms): 501 s on 32 vCPUs (AMD EPYC).", "PBE0 single points without and with spin–orbit coupling, in the DFT code, 2 runs (3 to 15 atoms): 23 to 57 s each on 4 vCPUs (AMD EPYC).", "CCSD(T) in a triple-zeta basis, and MP2 in a quadruple-zeta one, in the DFT code (3 atoms): 99 s on 8 vCPUs (AMD EPYC).", "CCSD(T) in a triple-zeta basis, and MP2 in a quadruple-zeta one, in the DFT code (15 atoms): 129 s on 16 vCPUs (AMD EPYC).", "PBE0-D3(BJ) single points of the two unrelaxed fragments, in the DFT code (3 atoms): 16 s on 8 vCPUs (AMD EPYC)."]}